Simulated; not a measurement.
{"subject": "Diffusion of one Co adatom at an A step (with a square microfacet) of Pt(111)", "series": ["Adatoms at an A step (with a square microfacet) of Pt(111), in which the adatom changes", "Co adatoms at an A step (with a square microfacet) of metals' close-packed faces, in which the substrate's metal changes"], "substrate": "The cell has Pt₈₀ and one adatom, in 11.08 × 11.42 Å at 90°, and is 24.5 Å high. It was cut from the fcc crystal (a = 3.918 Å in PBEsol), with close-packed rows along x, and its lowest 40 atoms are held. The slab is the vicinal (3 2 2) face, whose straight steps have no kinks and lie only four or five rows apart. The clean slab was relaxed in each semilocal method, also from one random shake, which found nothing lower by over 0.02 eV. No other reconstruction was tried, whatever the real face does.", "method": {"PBEsol": "Plane-wave PAW in the DFT code, with a cutoff of 420 eV (the middle of a smooth one), 3 × 3 k-points centred on Γ, Gaussian smearing of 0.15 eV extrapolated to zero, and a dipole correction. Spin is collinear, with a free moment. Each site and saddle is converged to 0.03 eV/Å on DFT's own forces, and each saddle's DFT curvature along its path is negative or nearly zero, unless a doubt says otherwise. Forces had an SCF tolerance of 1e-6 eV an atom, which is looser than the default. Each energy had the default, and the program's search for lower electronic states. In a magnetic slab that search keeps the order of the slab's moments.", "r²SCAN+rVV10": "Converged in the same way at its own lattice constant (+0.2%), with a cutoff of 570 eV. Its points began at PBEsol's, and it had no search of its own for other sites or paths.", "RPBE": "Converged in the same way at its own lattice constant (+1.9%), with a cutoff of 420 eV. Its points began at PBEsol's, and it had no search of its own for other sites or paths.", "search": "The learned potential PET-OMat-S v1.0.0 and then PET-OMAD-S v1.0.0, corrected to this case's 44 PBEsol points, proposed the structures. From 19 unlike places it found 6 sites and traced 3 paths between sites, and 3 exchanges with one surface atom, of which DFT followed the lowest if it came within about 0.6 eV of the hops. Every energy here is DFT's, but which sites a saddle joins, and the stability of each point in other directions, rest on that corrected potential.", "left_out": "The energies have no zero-point or thermal part, and no spin–orbit coupling. The cell is neutral, and the surface has no defects but those named."}, "known_errors": ["Against 5 measured barriers along steps, r²SCAN+rVV10's median error is 35% (0.27 eV), and against 10 measured Ehrlich–Schwoebel barriers it is 0.15 eV (120% of their mean size), with 0.68 eV the worst. PBEsol's are 39% and 136%, and RPBE's 30% and 98%. Always guessing the median measured value would err by 18% and 0.05 eV (44%), so both miss our marks. It was noticed afterwards that one measured descent probably counts from a trap at the step's brink. Counted so, r²SCAN+rVV10's median error falls to 0.10 eV (85%), which still misses. Real steps have kinks, at which descent can be easier. On flat faces, mostly of metals, r²SCAN+rVV10's barriers have a median error of 26% against 87 measurements, which misses our mark of 20%.", "Against 26 measured adsorption energies of metal atoms, nearly all on metals, r²SCAN+rVV10's median error is 26% (0.53 eV; always guessing the measured median gives 15%), and it binds too strongly in 21. That misses our mark of 10%.", "A harder search from other starts, begun on another potential, was made for 7 random cases of this sort (1 slower one had not ended, and may do worse). It changed none of 27 barriers by over 0.03 eV, and 1 more had a value in only one of the searches. Rearranged structures are only met by chance, and it met one over 0.1 eV below the usual search's lowest in none of those cases.", "In 4 random cases at steps, one more layer with a finer k-mesh and more vacuum changed barriers by a mean of 0.02 eV (4% of their mean size) and at most 0.05 eV, and adsorption energies by a mean of 0.01 eV (1% or less of their mean size) and at most 0.01 eV. It changed one case's Ehrlich–Schwoebel barriers by more, from +0.09 to -0.06 eV by a hop, and from -0.07 to -0.16 by exchange. Wider terraces weren't tried. "], "meanings": "An adsorption energy is from the clean slab and the free atom, and is negative where the atom binds. The terrace's hop runs along the step, between the first and second rows behind the edge's own. A barrier for descending counts from the lowest site at the brink, or from the terrace's if the brink has none. An Ehrlich–Schwoebel barrier is the descent's saddle less that of the terrace's hop. In an exchange the adatom takes the place of an atom of the edge, and pushes it out to the step's foot. Exchange on the terrace and along the foot isn't covered, though on some (100) faces it is the terrace's easier move.", "doubts": ["Some of these results are doubtful; see the notes after them."], "energies_eV": {"barrier for hopping on the terrace": {"PBEsol": 0.227, "r²SCAN+rVV10": 0.175, "RPBE": 0.184}, "barrier for hopping along the step's foot": {"PBEsol": 0.849, "r²SCAN+rVV10": 0.681, "RPBE": 0.687}, "barrier for descending by a hop": {"PBEsol": 0.498, "r²SCAN+rVV10": 0.425, "RPBE": 0.387}, "Ehrlich–Schwoebel barrier, by a hop": {"PBEsol": 0.09, "r²SCAN+rVV10": 0.188, "RPBE": 0.07}, "barrier for descending by exchange": {"PBEsol": 0.385, "r²SCAN+rVV10": 0.384, "RPBE": 0.298}, "Ehrlich–Schwoebel barrier, by exchange": {"PBEsol": -0.023, "r²SCAN+rVV10": 0.147, "RPBE": -0.018}, "energy at the step's foot, from the terrace": {"PBEsol": -1.086, "r²SCAN+rVV10": -1.041, "RPBE": -0.87}, "adsorption energy at the step's foot": {"PBEsol": -5.456, "r²SCAN+rVV10": -5.076, "RPBE": -4.16}}, "agreement_between_methods": ["The barrier for hopping along the step's foot spans 0.168 eV among these 3 methods, or 23% of their mean size.", "They disagree on the sign of the Ehrlich–Schwoebel barrier, by exchange.", "The adsorption energy at the step's foot spans 1.296 eV among these 3 methods, or 26% of their mean size.", "Of descent by a hop and descent by exchange, descent by exchange is lower in PBEsol, r²SCAN+rVV10 and RPBE."], "rates_per_second": {"about": "At 25, 100, 250 and 400 °C, for crossing one copy of that saddle from the site that its barrier counts from, by transition-state theory with no tunnelling or recrossing. Every method takes PBEsol's prefactors, which treat the adatom alone, on a held slab, as a quantum harmonic oscillator. The prefactors haven't been checked against measurements, and an error of 0.1 eV in a barrier changes a rate 49-fold at 25 °C and 5.6-fold at 400 °C.", "hopping on the terrace": {"prefactor": "3.1e12, 3.1e12, 3.1e12, 3.1e12 (from vibrations of 3.9, 4.3 and 6.9 THz at the site, and 5.6 and 6.9 THz across the saddle)", "PBEsol": "4.5e8, 2.7e9, 2.0e10, 6.2e10", "r²SCAN+rVV10": "3.4e9, 1.3e10, 6.4e10, 1.5e11", "RPBE": "2.4e9, 1.0e10, 5.2e10, 1.3e11", "fastest_over_slowest": "7.6, 5, 3.2, 2.5"}, "hopping along the step's foot": {"prefactor": "6.7e12, 6.7e12, 6.6e12, 6.6e12 (from vibrations of 4.6, 5.2 and 6.2 THz at the site, and 3.2 and 7.0 THz across the saddle)", "PBEsol": "3.0e-2, 2.3e1, 4.4e4, 2.9e6", "r²SCAN+rVV10": "2.1e1, 4.2e3, 1.8e6, 5.2e7", "RPBE": "1.6e1, 3.5e3, 1.6e6, 4.7e7", "fastest_over_slowest": "6.9e2, 1.9e2, 42, 18"}, "descending by a hop": {"prefactor": "3.1e12, 3.1e12, 3.1e12, 3.1e12 (from vibrations of 4.1, 4.5 and 6.9 THz at the site, and 5.9 and 7.0 THz across the saddle)", "PBEsol": "1.2e4, 5.9e5, 5.0e7, 5.8e8", "r²SCAN+rVV10": "2.0e5, 5.7e6, 2.5e8, 2.0e9", "RPBE": "9.0e5, 1.8e7, 5.8e8, 3.9e9", "fastest_over_slowest": "75, 32, 12, 6.8"}, "descending by exchange": {"prefactor": "3.1e12, 3.1e12, 3.1e12, 3.1e12 (assumed to be that for hopping on the terrace, so these rates may be tenfold off or more)", "PBEsol": "9.6e5, 2.0e7, 6.0e8, 4.1e9", "r²SCAN+rVV10": "1.0e6, 2.0e7, 6.2e8, 4.1e9", "RPBE": "2.8e7, 2.9e8, 4.2e9, 1.8e10", "fastest_over_slowest": "30, 15, 6.9, 4.5"}}, "sites_and_saddles_in_PBEsol": {"terrace site": {"nearest_neighbours_A": "3 Pt at 2.37", "distance_beyond_the_edge's_row_A": -3.88, "height_over_the_edge's_row_A": 1.9, "most_displaced_atom_of_the_slab": "Pt, by 0.13 Å", "adatom's_Bader_charge_e": 0.53, "adatom's_Hirshfeld_moment_muB": 2.24, "cell's_moment_muB": 3.58, "change_in_the_work_function_eV": -0.52, "atoms_around_the_adatom_A": "Co 0.00 0.00 0.00; Pt 1.48 0.41 -1.81; Pt -1.48 0.41 -1.81; Pt 0.00 -1.97 -1.32; Pt 0.00 2.66 -2.29; Pt 2.79 -1.92 -1.41; Pt -2.79 -1.93 -1.41"}, "saddle on the terrace": {"energy_over_the_terrace_site_eV": 0.227, "nearest_neighbours_A": "2 Pt at 2.32", "distance_beyond_the_edge's_row_A": -3.41, "height_over_the_edge's_row_A": 1.85, "most_displaced_atom_of_the_slab": "Pt, by 0.25 Å", "adatom's_Bader_charge_e": 0.54, "adatom's_Hirshfeld_moment_muB": 2.27, "cell's_moment_muB": 3.65, "change_in_the_work_function_eV": -0.53, "adatom's_rough_share_of_the_motion_along_the_path": 0.92, "atoms_around_the_adatom_A": "Co 0.00 0.00 0.00; Pt -0.77 -1.64 -1.45; Pt 0.81 0.96 -1.95; Pt -1.99 0.80 -1.80; Pt 2.05 -1.40 -1.35; Pt -0.66 3.14 -2.35; Pt 0.74 -3.79 -1.13; Pt -3.48 -1.48 -1.46; Pt 0.71 -1.25 -3.80; Pt 3.52 0.85 -1.91"}, "site at the brink": {"energy_over_the_terrace_site_eV": -0.181, "nearest_neighbours_A": "2 Pt at 2.36, 1 Pt at 2.39", "distance_beyond_the_edge's_row_A": -0.52, "height_over_the_edge's_row_A": 1.74, "most_displaced_atom_of_the_slab": "Pt, by 0.17 Å", "adatom's_Bader_charge_e": 0.48, "adatom's_Hirshfeld_moment_muB": 2.25, "cell's_moment_muB": 3.74, "change_in_the_work_function_eV": -0.51, "atoms_around_the_adatom_A": "Co 0.00 0.00 0.00; Pt -1.51 -0.96 -1.54; Pt 1.51 -0.96 -1.54; Pt 0.00 1.46 -1.89; Pt -2.78 1.41 -1.92; Pt 2.78 1.41 -1.92; Pt 0.00 -0.81 -3.80"}, "saddle of the descent by a hop": {"energy_over_the_terrace_site_eV": 0.317, "nearest_neighbours_A": "2 Pt at 2.29", "distance_beyond_the_edge's_row_A": 0.95, "height_over_the_edge's_row_A": 1.52, "most_displaced_atom_of_the_slab": "Pt, by 0.19 Å", "adatom's_Bader_charge_e": 0.46, "adatom's_Hirshfeld_moment_muB": 2.28, "cell's_moment_muB": 3.38, "change_in_the_work_function_eV": -0.56, "adatom's_rough_share_of_the_motion_along_the_path": 0.98, "atoms_around_the_adatom_A": "Co 0.00 0.00 0.00; Pt 1.54 0.55 -1.60; Pt -1.54 0.55 -1.60; Pt 0.00 2.83 -2.00; Pt 1.39 -1.66 -3.22; Pt -1.39 -1.66 -3.22; Pt 0.00 0.65 -3.86"}, "saddle of the descent by exchange": {"energy_over_the_terrace_site_eV": 0.204, "nearest_neighbours_A": "1 Pt at 2.27, 1 Pt at 2.35, 1 Pt at 2.48", "distance_beyond_the_edge's_row_A": -0.47, "height_over_the_edge's_row_A": 1.14, "most_displaced_atom_of_the_slab": "Pt, by 1.26 Å, with its neighbours 1 Co at 2.27, 1 Pt at 2.51, 1 Pt at 2.53, 1 Pt at 2.70 Å", "adatom's_Bader_charge_e": 0.49, "adatom's_Hirshfeld_moment_muB": 2.15, "cell's_moment_muB": 3.23, "change_in_the_work_function_eV": -0.24, "adatom's_rough_share_of_the_motion_along_the_path": 0.39, "atoms_around_the_adatom_A": "Co 0.00 0.00 0.00; Pt 1.31 -1.67 -0.81; Pt -0.85 1.67 -1.41; Pt -2.18 -0.67 -0.97; Pt 1.91 1.45 -1.30; Pt -0.75 -0.66 -3.18; Pt 3.62 -0.71 -0.94; Pt 1.97 -0.66 -3.22; Pt 0.58 1.73 -3.72; Pt -3.57 1.62 -1.37; Pt 0.51 -3.08 -2.74"}, "site at the step's foot": {"energy_over_the_terrace_site_eV": -1.086, "nearest_neighbours_A": "2 Pt at 2.43, 2 Pt at 2.53, 1 Pt at 2.68", "distance_beyond_the_edge's_row_A": 2.24, "height_over_the_edge's_row_A": -0.16, "most_displaced_atom_of_the_slab": "Pt, by 0.15 Å", "adatom's_Bader_charge_e": 0.56, "adatom's_Hirshfeld_moment_muB": 2.23, "cell's_moment_muB": 3.77, "change_in_the_work_function_eV": -0.19, "atoms_around_the_adatom_A": "Co 0.00 0.00 0.00; Pt 1.48 -0.09 -1.93; Pt -1.48 -0.09 -1.93; Pt 1.38 2.11 -0.25; Pt -1.39 2.11 -0.25; Pt 0.00 -2.32 -1.34; Pt 0.00 2.28 -2.56; Pt 2.79 -2.40 -1.48; Pt -2.79 -2.40 -1.48"}, "saddle along the step's foot": {"energy_over_the_terrace_site_eV": -0.238, "nearest_neighbours_A": "1 Pt at 2.32, 1 Pt at 2.56, 1 Pt at 2.66, 1 Pt at 2.67", "distance_beyond_the_edge's_row_A": 2.93, "height_over_the_edge's_row_A": -0.19, "most_displaced_atom_of_the_slab": "Pt, by 0.29 Å", "adatom's_Bader_charge_e": 0.57, "adatom's_Hirshfeld_moment_muB": 2.27, "cell's_moment_muB": 3.44, "change_in_the_work_function_eV": -0.25, "adatom's_rough_share_of_the_motion_along_the_path": 0.95, "atoms_around_the_adatom_A": "Co 0.00 0.00 0.00; Pt 0.15 0.62 -2.23; Pt -1.25 -1.70 -1.45; Pt 0.13 2.63 -0.36; Pt 1.50 -1.67 -1.44; Pt -2.66 0.59 -1.92; Pt 2.94 0.59 -1.94; Pt -2.64 2.81 -0.37; Pt 2.91 2.81 -0.38; Pt -1.26 2.96 -2.65; Pt 0.13 -4.03 -1.14"}}, "clean_surface": {"work_function_eV": {"PBEsol": 5.7, "r²SCAN+rVV10": 5.69, "RPBE": 5.43}, "largest_Hirshfeld_moment_of_an_atom_muB": {"PBEsol": 0.0, "r²SCAN+rVV10": 0.25, "RPBE": 0.0}}, "free_atom": {"moment_muB": {"PBEsol": 3.0, "r²SCAN+rVV10": 3.0, "RPBE": 3.0}}, "notes_on_the_results": {"doubts": ["The clean slab is magnetic in r²SCAN+rVV10 (up to 0.25 μB on an atom), but not in PBEsol and RPBE. That magnetism may be an error of the functional, which its values then carry."]}, "run_times": ["r²SCAN+rVV10 relaxation of a bulk metal in the DFT code (1 atoms): 10 s on 8 vCPUs (AMD EPYC).", "r²SCAN+rVV10 relaxation of a clean slab (80 atoms): 2,640 s on 16 vCPUs (AMD EPYC).", "PBEsol relaxation of a bulk metal in the DFT code (1 atoms): 7 s on 8 vCPUs (AMD EPYC).", "PBEsol relaxation of a clean slab, 2 runs (80 atoms): 131 to 319 s each on 16 vCPUs (AMD EPYC).", "search for sites and paths on the learned potential PET-OMat-S v1.0.0 (81 atoms): 292 s on 8 vCPUs (AMD EPYC).", "PBEsol single points that steer the search in the DFT code, 10 runs (81 atoms): 140 to 595 s each on 16 vCPUs (AMD EPYC, AMD EPYC 9755, Intel Xeon, Intel Xeon 6975P-C).", "search for sites and paths on the learned potential PET-OMAD-S v1.0.0, corrected to the DFT points so far, 4 runs (81 atoms): 155 to 394 s each on 8 vCPUs (AMD EPYC, Intel Xeon).", "PBEsol points that settle a minimum, and its search for lower states, in the DFT code, 4 runs (81 atoms): 420 to 947 s each on 16 vCPUs (Intel Xeon).", "PBEsol points that settle a saddle, and its search for lower states, in the DFT code, 4 runs (81 atoms): 634 to 2,738 s each on 16 vCPUs (AMD EPYC, Intel Xeon, Intel Xeon 6975P-C, Intel Xeon Platinum 8259CL).", "PBEsol single point of a clean slab, with the search for lower states, in the DFT code (80 atoms): 296 s on 16 vCPUs (AMD EPYC).", "PBEsol states of a free atom in the DFT code (1 atoms): 26 s on 8 vCPUs (AMD EPYC).", "PBEsol single points for the adatom's vibrations in the DFT code, 6 runs (81 atoms): 586 to 963 s each on 16 vCPUs (AMD EPYC, Intel Xeon, Intel Xeon 6975P-C).", "r²SCAN+rVV10 single point of a clean slab, with the search for lower states, in the DFT code (80 atoms): 978 s on 16 vCPUs (AMD EPYC).", "r²SCAN+rVV10 states of a free atom in the DFT code (1 atoms): 275 s on 8 vCPUs (AMD EPYC).", "r²SCAN+rVV10 points that settle a minimum, and its search for lower states, in the DFT code, 3 runs (81 atoms): 2,095 to 10,457 s each on 16 vCPUs (AMD EPYC, Intel Xeon).", "r²SCAN+rVV10 points that settle a saddle, and its search for lower states, in the DFT code, 3 runs (81 atoms): 2,739 to 11,598 s each on 16 vCPUs (AMD EPYC, Intel Xeon, Intel Xeon 6975P-C).", "convergence of a site or saddle in the DFT code, with no result as it ran out of memory: 11,697 s on 16 vCPUs (Intel Xeon).", "r²SCAN+rVV10 points that settle a saddle, and its search for lower states, in the DFT code (81 atoms): 12,584 s on 32 vCPUs (AMD EPYC).", "RPBE relaxation of a bulk metal in the DFT code (1 atoms): 8 s on 8 vCPUs (AMD EPYC).", "RPBE relaxation of a clean slab, 2 runs (80 atoms): 104 to 449 s each on 16 vCPUs (AMD EPYC).", "RPBE single point of a clean slab, with the search for lower states, in the DFT code (80 atoms): 444 s on 16 vCPUs (AMD EPYC).", "RPBE states of a free atom in the DFT code (1 atoms): 30 s on 8 vCPUs (AMD EPYC).", "RPBE points that settle a minimum, and its search for lower states, in the DFT code, 3 runs (81 atoms): 603 to 886 s each on 16 vCPUs (AMD EPYC, Intel Xeon).", "RPBE points that settle a saddle, and its search for lower states, in the DFT code, 4 runs (81 atoms): 1,286 to 1,729 s each on 16 vCPUs (AMD EPYC, Intel Xeon, Intel Xeon 6975P-C)."]}